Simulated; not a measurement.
{"property": "migration barrier, by several methods", "host": "GaN", "host_structure": "wurtzite", "defect": "interstitial Mo", "charge": 2, "unpaired_electrons": 2, "definition": "The highest point of the lowest path that was found on which the guest can travel without end in at least one direction, counted from the defect's lowest form (a form is a relaxed local minimum), at a fixed charge and spin. As for diffusion in equilibrium, the path needn't pass through that form, though a guest that starts there has to get out of it first. The guest may take a host atom's site while that atom stays beside it (within 3.3 Å for the lowest form, unless the path has a lower one, and about 4.7 Å on the way, or 0.3 Å more in the larger cell). It leaves out the energy to form the defect, and any trapping at others. That path is r²SCAN's, for travel within the (0 0 1) plane. A rough first look in r²SCAN tried the charges +6, +5, +4, +3 and +2. This one was taken as the lowest of those over part of the gap. It needn't be the stable one at a given Fermi level.", "in_every_method": "The structures are r²SCAN's, in fixed supercells on the host's r²SCAN lattice, and the other methods' values are at those. A method shares the doubts of those that it builds on. There is no zero-point, thermal or spin–orbit term, and the two functionals have no added dispersion term. The number of unpaired electrons is held. A charged cell has a uniform background, and no correction, which would nearly cancel in a barrier.", "check_against_measurements": "Only the two functionals were set against measurements of anything like this defect. The search can miss a lower form or path, which no later method would mend, and a measured barrier can include trapping or be along a harder direction.", "methods": [{"method": "r²SCAN", "program": "dft", "how": "Plane-wave PAW DFT, on the host's r²SCAN lattice, with the supercell fixed and all atoms free. Forms were relaxed from many starts and joined by climbing-image elastic bands, in r²SCAN at 420 eV, in 96 sites with one mean-value k-point. The search then went on from its low forms and hops in 300 sites with one mean-value k-point. In all it took 224 relaxations and 219 bands in r²SCAN. r²SCAN's barrier is from single points on the deciding structures, at 520 eV with 2×2×2 k-points. Those runs were made earlier, and aren't among the times below.", "known_error": "It missed 10 loosely measured barriers of interstitials, most in nitrides, by 0.43 eV on average (at worst 1.15 too low).", "barrier_eV": 1.31}, {"method": "HSE06", "program": "dft", "how": "r²SCAN's value, plus the change from r²SCAN to HSE06 in self-consistent single points, in 96 sites at 520 eV with one mean-value k-point.", "known_error": "With its own structures it did about as well as r²SCAN on those.", "barrier_eV": 1.47}, {"method": "RPA+ on r²SCAN's orbitals", "program": "dft", "how": "r²SCAN's value, plus the change from r²SCAN to exact exchange with random-phase correlation and a local short-range correction, evaluated once on r²SCAN's orbitals. That is for the whole cell of 96 sites at 500 eV, without the cores' correlation, at the one k-point (½, ½, 0).", "known_error": "It wasn't checked on this sort of defect, and was no nearer than r²SCAN to other guests' measured barriers. Another k-point moved its change by up to 0.24 eV in a test with a small gap, and by 0.03 or less in four others.", "doubts": ["Some of these results are doubtful; see the notes after them."], "barrier_eV": 1.6, "each_run_with_its_scf": ["43.8 minutes on 32 vCPUs, with 35 GiB", "44.0 minutes on 32 vCPUs, with 35 GiB"], "notes_on_the_results": {"doubts": ["r²SCAN's gap at that k-point is only 0.47 eV in one structure, and the RPA is unsure at small gaps."]}}, {"method": "RPA+ on HSE06's orbitals", "program": "dft", "how": "HSE06's value, plus the change from HSE06 to exact exchange with random-phase correlation and a local short-range correction, evaluated once on HSE06's orbitals. That is for the whole cell of 96 sites at 500 eV, without the cores' correlation, at the one k-point (½, ½, 0).", "known_error": "It wasn't checked on this sort of defect, and was no nearer than r²SCAN to other guests' measured barriers. Other k-points moved its change by up to 0.05 eV in five hops in Si and Ge.", "barrier_eV": 1.63, "each_run_with_its_scf": ["36.2 minutes on 60 vCPUs, with 47 GiB", "58.6 minutes on 60 vCPUs, with 48 GiB"]}, {"method": "CCSD(T) embedded in RPA+", "program": "dft", "how": "The value in RPA+ on HSE06's orbitals, plus the change when coupled cluster with singles, doubles and perturbative triples replaces it for a region around the defect, in the same cell and at the same k-point. It keeps about 8 to 11 virtual natural orbitals for each occupied one, with an MP2 correction for more. The rest of the crystal stays in RPA+.", "known_error": "It wasn't checked on this sort of defect, and was no nearer than r²SCAN to other guests' measured barriers. A larger region or more virtual orbitals moved it by up to 0.03 eV in five simple closed-shell hops.", "why_null": "It wasn't run, since a region of whole shells, with all the nearest neighbours of the atoms that change, would have over about 33 occupied orbitals, the limit that was set for these machines' memory.", "barrier_eV": null}], "structures": {"about": "r²SCAN's places in the smaller cell, in Å, of the atoms near the change, at the minimum and then at the saddle, where like atoms are paired by nearness. The saddle needn't lie beside the minimum, so the arrows needn't show a single hop, and an atom's periodic image may be nearer to the guest than the place that is shown.", "unit_cell_ang": [[3.183, 0.0, 0.0], [-1.591, 2.757, 0.0], [0.0, 0.0, 5.183]], "supercell_ang": [[0.0, 0.0, -10.367], [9.549, -5.513, 0.0], [-9.549, -5.513, 0.0]], "atoms": ["Mo 0.00 0.00 0.00 → -1.07 -0.68 -0.66", "Ga -2.97 -3.57 -0.78 → -3.20 -3.66 -1.86", "Ga -1.56 -0.90 -1.42 → -1.96 -2.84 -0.07", "N -3.13 -1.81 -1.55 → -3.07 -1.76 -1.54", "N -4.56 -4.48 -1.43 → -4.75 -4.58 -1.58", "N -2.94 -3.52 1.17 → -2.89 -3.49 1.40", "N -1.35 -4.40 -1.42 → -1.40 -4.42 -1.44", "N 0.37 -1.73 -1.45 → 0.43 -1.73 -1.46", "N -1.32 1.18 -1.45 → -1.41 1.13 -1.46", "N -1.29 -0.74 1.45 → -1.32 -0.74 1.36", "N -2.95 -3.58 -4.05 → -2.99 -3.57 -3.90", "N 1.80 -0.80 1.15 → 1.86 -0.78 1.18", "N 0.21 1.96 1.15 → 0.25 2.00 1.17", "Ga 2.08 -0.90 -0.90 → 1.93 -0.75 -0.77", "Ga 0.26 2.26 -0.89 → 0.23 2.03 -0.77", "N -1.37 -0.79 -3.88 → -1.32 -0.76 -3.99", "N 1.78 1.03 -1.38 → 1.79 1.07 -1.42", "Ga -4.54 -4.47 -3.38 → -4.77 -4.59 -3.57", "Ga 0.26 -3.54 -0.76 → 0.35 -3.54 -0.77", "Ga -2.93 -1.69 1.82 → -2.98 -1.61 2.01", "Ga -3.06 -1.76 -3.52 → -2.96 -1.58 -3.49", "Ga -1.35 -4.45 -3.37 → -1.26 -4.50 -3.47", "N 0.24 -3.56 1.19 → 0.26 -3.55 1.21", "Ga 0.25 -1.81 1.98 → 0.31 -1.70 1.88", "Ga -1.44 1.13 1.98 → -1.33 1.14 1.87", "Ga -1.36 -4.46 1.81 → -1.30 -4.51 1.96", "Ga 1.87 1.08 1.85 → 1.84 1.06 1.80", "Ga -1.35 1.13 -3.43 → -1.38 1.10 -3.41", "Ga 0.31 -1.73 -3.43 → 0.28 -1.70 -3.41", "Ga -4.58 -0.79 -0.78 → -4.56 -0.80 -0.77", "Ga -4.47 -6.29 -0.77 → -4.54 -6.33 -0.78", "Ga -1.36 -6.23 -0.78 → -1.38 -6.28 -0.76", "Ga -4.53 -4.45 1.81 → -4.53 -4.45 1.80", "Ga -6.13 -3.54 -0.78 → -6.17 -3.53 -0.79", "Ga -2.94 2.00 -0.76 → -2.99 2.00 -0.78"]}, "run_times": ["r²SCAN single point, in the DFT code, 2 runs (97 atoms): 22 to 27 s each on 16 vCPUs (AMD EPYC).", "HSE06 single point, in the DFT code, 2 runs (97 atoms): 172 to 207 s each on 16 vCPUs (AMD EPYC).", "RPA+ single point on r²SCAN's orbitals, in the DFT code, 2 runs (97 atoms): 2,629 to 2,640 s each on 32 vCPUs (AMD EPYC).", "RPA+ single point on HSE06's orbitals, in the DFT code, 2 runs (97 atoms): 2,176 to 3,520 s each on 60 vCPUs (AMD EPYC, Intel Xeon)."]}